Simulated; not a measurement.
{"formula": "NbNiGe", "space_group": "I4/mmm", "property": "electric field gradients and quadrupole couplings", "method": {"name": "r²SCAN", "program": "our DFT code", "known_error": "In our tests on 74 crystals, none a known magnet or with a U, 83 quadrupole couplings lay typically 10% from the measured ones, but small ones can be far off, and in four salts with nearly degenerate d orbitals Fe's Mössbauer splittings were mostly 1.6 to 3 times too large."}, "notes": ["The gradients are for atoms at rest. Vzz is the tensor's principal value of largest size. A coupling is the size of eQVzz/h, for the isotope's tabulated quadrupole moment Q (Stone, IAEA, INDC(NDS)-0833, 2021).", "The gradient at Ni is less sure than the known error says. In our repeats of gradients over 0.3 × 10²¹ V/m² that passed our other checks, our DFT code's and VASP's sizes differed by over a quarter at 17 of 48 sites of Ni and 12 of 44 of Ir, against 4% of all others.", "The gradients are those of the magnetic state, whose order, uneven filling of the orbitals or slight distortion can give a site a gradient or an asymmetry that the structure's symmetry forbids. Where it makes a site's atoms differ, the largest is given. An NQR line leaves out the hyperfine field of that order, which would split it.", "The remaining notes are on the crystal's structure and ground state.", "r²SCAN can give a metal moments that are too large, or that the real one lacks, and can choose the wrong order."], "caution": "Some of these results are doubtful; see the notes after them.", "structure": {"cell": {"a": 3.633, "c": 12.97}, "sites": [["Nb", "4e", 0, 0, 0.1727], ["Ni", "4c", 0, 0.5, 0], ["Ge", "4e", 0, 0, 0.378]], "relaxed_in": "r²SCAN", "starting_structure": "a calculated one from the Alexandria database"}, "values": {"sites": {"Nb": {"Vzz_1e21_V_per_m2": -4.07, "asymmetry": 0.0, "Vzz_axis": "along c (towards a neighbouring Ge)", "isotope": "93Nb", "quadrupole_coupling_size_MHz": 31.5, "highest_NQR_line_MHz": 5.24}, "Ni": {"Vzz_1e21_V_per_m2": -2.7, "asymmetry": 0.52, "isotope": "61Ni", "quadrupole_coupling_size_MHz": 10.6, "highest_NQR_line_MHz": 5.52}, "Ge": {"Vzz_1e21_V_per_m2": 1.35, "asymmetry": 0.0, "isotope": "73Ge", "quadrupole_coupling_size_MHz": 6.38, "highest_NQR_line_MHz": 1.06}}}, "ground_state": {"method": "r²SCAN", "program": "our DFT code", "energy_above_hull_meV_per_atom": 41, "magnetic_order": "antiferromagnetic"}, "notes_on_the_results": {"notes": ["By Löwdin's projections, Nb's d orbitals hold 4.43 electrons, and dxy + dx²−y² − (dxz + dyz)/2 − dz² is −0.06, with z along the axis of Vzz. These counts move charge from anions to cations, so they compare only between sites with like neighbours, and to about 0.03 electron. A positive imbalance makes Vzz more positive, but uneven p orbitals, which aren't counted, often outweigh it.", "At Ni and Ge, a coarser mesh of k-points may change the gradient by up to a quarter, or by 0.04 × 10²¹ V/m² where it is small.", "The remaining notes are on the crystal's structure and ground state.", "The crystal lies 41 meV per atom above another structure of this formula, one from the Materials Project in space group Pnma."]}, "run_times": {"this_property": ["Our DFT code, r²SCAN single point with electric field gradients, 2 runs (12 atoms, spin-polarised): 37 s (512 k-points) and 66 s (1,176 k-points) on 16 vCPUs (Intel Xeon).", "Our DFT code, r²SCAN single point (12 atoms, 512 k-points, spin-polarised): 23 s on 16 vCPUs (AMD EPYC).", "Together these used 34 vCPU-minutes."]}}